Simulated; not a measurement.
{"formula": "C16H17NO5S", "space_group": "P-1", "property": "spin–orbit splittings at the band edges", "method": {"name": "r²SCAN with spin–orbit coupling", "program": "dft", "known_error": "In our tests on 11 semiconductors with no atom heavier than tellurium, r²SCAN's split-off energies were typically 5% under the measured ones (in Carrier and Wei, arXiv:cond-mat/0403409), while its gaps are usually too narrow, and its spin splittings have had only one test against measurement (Sakano et al., arXiv:1205.3005)."}, "notes": ["The bands, and so the gap, were made self-consistent with spin–orbit coupling, with no atom moved.", "The crystal has an inversion, which with time reversal keeps every level twofold, so no band's spins are split.", "Coordinates of k are in the reciprocal axes of the conventional cell.", "The remaining notes are on the crystal's structure and ground state.", "In a crystal of molecules, the gap in r²SCAN+rVV10 was typically 35 to 45% narrower than by G₀W₀ in our tests."], "caution": "The crystal's structure or ground state is in some doubt; see the notes after the results.", "values": {"r²SCAN_gap_without_the_coupling_eV": 2.23, "r²SCAN_gap_with_the_coupling_eV": 2.23, "valence_top_at": "Γ", "conduction_bottom_at": "zone-boundary point k = (0, 0.5, −0.5)", "valence_spin_splitting_meV": 0, "valence_spin_splitting_coefficient_α_eV_Å": 0, "conduction_spin_splitting_meV": 0, "conduction_spin_splitting_coefficient_α_eV_Å": 0}, "structure": {"cell": {"a": 8.055, "b": 8.479, "c": 12.553, "alpha": 101.74, "beta": 105.89, "gamma": 101.29}, "sites": [["C", "2i", 0.0185, 0.1817, 0.1133], ["C", "2i", 0.018, 0.2561, 0.0243], ["C", "2i", 0.1414, 0.7181, 0.0373], ["C", "2i", 0.1363, 0.8706, 0.8602], ["C", "2i", 0.1197, 0.381, 0.7706], ["C", "2i", 0.2071, 0.4744, 0.7018], ["C", "2i", 0.1801, 0.1017, 0.4248], ["C", "2i", 0.2349, 0.279, 0.4196], ["C", "2i", 0.2599, 0.4143, 0.524], ["C", "2i", 0.2936, 0.8418, 0.9216], ["C", "2i", 0.2978, 0.7633, 0.0097], ["C", "2i", 0.2544, 0.316, 0.324], ["C", "2i", 0.2869, 0.907, 0.5218], ["C", "2i", 0.3058, 0.4784, 0.3116], ["C", "2i", 0.3783, 0.946, 0.6494], ["C", "2i", 0.4649, 0.7231, 0.0712], ["H", "2i", -0.0202, 0.3166, 0.722], ["H", "2i", 0.1451, 0.6597, 0.1069], ["H", "2i", 0.1391, 0.5665, 0.675], ["H", "2i", 0.1321, 0.9296, 0.7908], ["H", "2i", 0.1257, 0.4704, 0.8486], ["H", "2i", 0.1432, 0.8518, 0.4961], ["H", "2i", 0.1407, 0.293, 0.005], ["H", "2i", 0.1885, 0.2885, 0.7948], ["H", "2i", 0.3484, 0.5386, 0.7477], ["H", "2i", 0.3135, 0.0243, 0.6952], ["H", "2i", 0.3698, 0.8304, 0.6753], ["H", "2i", 0.346, 0.8286, 0.4716], ["H", "2i", 0.4144, 0.8774, 0.9], ["H", "2i", 0.4437, 0.5874, 0.0536], ["H", "2i", 0.4998, 0.7699, 0.1642], ["H", "2i", 0.5192, 1.0128, 0.673], ["H", "2i", 0.4238, 0.2262, 0.9564], ["O", "2i", 0.0308, 0.0107, 0.3742], ["O", "2i", 0.1958, 0.3522, 0.5979], ["O", "2i", 0.3159, 0.0671, 0.4931], ["O", "2i", 0.3257, 0.5608, 0.5366], ["O", "2i", 0.3625, 0.2127, 0.1458], ["N", "2i", 0.3477, 0.6025, 0.2885], ["S", "2i", 0.2233, 0.1496, 0.1948]], "relaxed_in": "r²SCAN+rVV10", "starting_structure": "a measured one from the Crystallography Open Database"}, "ground_state": {"method": "r²SCAN+rVV10", "program": "dft", "energy_above_hull_meV_per_atom": 260, "magnetic_order": "none"}, "notes_on_the_results": {"notes": ["Without the coupling, neither edge is a threefold level that lies clear of the other bands, so no split-off energy is given.", "The remaining notes are on the crystal's structure and ground state.", "The crystal's relaxation moved far from the starting structure.", "Its volume ends 8% smaller than in the measured structure from which it began. The calculation leaves out thermal and zero-point expansion."]}, "run_times": {"this_property": ["r²SCAN single point, 2 runs (80 atoms): 19 s (18 k-points) and 48 s (60 k-points) on 16 vCPUs (Intel Xeon).", "r²SCAN single point with band energies, 2 runs (80 atoms, 18 k-points): 52 s (bands at 74 k-points) and 58 s (bands at 95 k-points) on 16 vCPUs (Intel Xeon).", "r²SCAN+SOC single point with band energies (80 atoms, 18 k-points, with a search for the band edges over many further k-points): 58 s on 16 vCPUs (Intel Xeon).", "Together these used 63 vCPU-minutes."]}}